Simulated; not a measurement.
{"formula": "InTaO4", "space_group": "C2/m", "property": "dielectric response", "method": {"name": "r²SCAN perturbation theory, at 0 K", "program": "dft", "known_error": "In our tests against measurements, in r²SCAN, electronic permittivities under 5, in transition metals' compounds, were typically 10% off (4 crystals), and static ones under 20 were 4% off (85, mostly measured at room temperature)."}, "notes": ["The indices and the reflectance, at normal incidence, hold well below the gap and above the vibrations, and the polarisability is by Clausius and Mossotti's relation. A single permittivity is a mean over directions, and the single index and the reflectance follow from the mean electronic permittivity. The principal indices are listed lowest first, and the birefringence is their spread.", "Tensors have x along a and y in the plane of a and b, and a Born tensor is that of the atom at its site's listed position, with a row for each direction of the field. An element's sites are numbered in the structure's order.", "The listed frequencies are harmonic, at Γ and transverse, with each degenerate set given once. Stability away from Γ wasn't calculated.", "The values leave out spin–orbit coupling.", "The remaining notes are on the crystal's structure and ground state.", "In a wide-gap oxide of Ti, V, Nb, Ta, Mo or W, the gap in r²SCAN is typically 0 to 15% below the measured edge of absorption, by our tests."], "caution": "The crystal's structure or ground state is in some doubt; see the notes after the results.", "structure": {"cell": {"a": 13.255, "b": 3.889, "c": 6.949, "beta": 107.44}, "sites": [["In", "4i", 0.1928, 0, 0.2952], ["Ta", "4i", 0.0994, 0, 0.7135], ["O", "4i", 0.0509, 0, 0.3726], ["O", "4i", 0.1311, 0, 0.9861], ["O", "4i", 0.2465, 0, 0.6477], ["O", "4i", 0.3739, 0, 0.3069]], "relaxed_in": "r²SCAN", "starting_structure": "a calculated one from the Alexandria database"}, "values": {"static_permittivity": 14.5, "electronic_permittivity": 3.92, "ionic_permittivity": 10.5, "refractive_index": 1.98, "principal_refractive_indices": [1.927, 1.99, 2.022], "birefringence": 0.095, "reflectance_below_the_gap": 0.108, "electronic_polarisability_Å3_per_formula_unit": 10.1, "static_permittivity_tensor": [[13.3, 0, 1.0], [0, 19.8, 0], [1.0, 0, 10.3]], "electronic_permittivity_tensor": [[3.77, 0, 0.11], [0, 4.09, 0], [0.11, 0, 3.9]], "born_charges_e": [{"site": "In", "mean": 3.61, "tensor": [[3.8, 0, -0.28], [0, 3.16, 0], [-0.03, 0, 3.87]]}, {"site": "Ta", "mean": 5.96, "tensor": [[5.2, 0, 0.84], [0, 7.1, 0], [0.43, 0, 5.57]]}, {"site": "O1", "mean": -2.4, "tensor": [[-3.73, 0, -0.7], [0, -1.12, 0], [-0.64, 0, -2.35]]}, {"site": "O2", "mean": -2.16, "tensor": [[-0.95, 0, -0.19], [0, -1.18, 0], [0.07, 0, -4.33]]}, {"site": "O3", "mean": -2.29, "tensor": [[-2.67, 0, 0.37], [0, -2.43, 0], [0.15, 0, -1.77]]}, {"site": "O4", "mean": -2.72, "tensor": [[-1.64, 0, -0.04], [0, -5.52, 0], [0.01, 0, -0.99]]}], "infrared_active_frequencies_cm-1": [110, 165, 197, 216, 241, 252, 257, 338, 353, 401, 472, 507, 649, 760, 910], "permittivity_that_each_adds": [0.74, 0.83, 0.87, 2.65, 0.5, 0.24, 0.38, 0.6, 0.95, 0.4, 0.47, 1.44, 0.02, 0.25, 0.19], "other_optical_frequencies_cm-1": [69, 96, 115, 140, 159, 209, 218, 242, 257, 306, 370, 386, 464, 489, 514, 679, 751, 903], "highest_polar_longitudinal_frequency_cm-1": 996}, "measured": ["Measured on TaInO4 (P2/c): highest zone-centre phonon 829 cm⁻¹ (powder, Raman scattering)."], "ground_state": {"method": "r²SCAN", "program": "dft", "energy_above_hull_meV_per_atom": 55, "magnetic_order": "none"}, "notes_on_the_results": {"notes": ["Of the 10.5 that the ions add to the mean permittivity, 2.65 comes from the vibration at 216 cm⁻¹ (kinetic energy 90% O), 1.44 from that at 507 cm⁻¹ (94% O) and 0.95 from that at 353 cm⁻¹ (92% O). The lowest vibration that adds 0.1 or more is at 110 cm⁻¹ (55% In and 41% Ta), and adds 0.74. The polar vibrations' mean frequency, weighted by what each adds and taken over inverse squares, is 223 cm⁻¹.", "The lowest optical vibration's kinetic energy is 86% Ta, and the highest one's 97% O.", "The structure's symmetry forbids piezoelectricity.", "The remaining notes are on the crystal's structure and ground state.", "The crystal lies 55 meV per atom above another structure of this formula, a measured one (COD 4329321) in space group P2/c."]}, "run_times": {"this_property": ["r²SCAN DFPT Γ-point phonons, permittivity and Born charges with their ground state (12 atoms, 72 k-points, further k-points of its own for the field's response): 15 s on 16 vCPUs (AMD EPYC)."]}}